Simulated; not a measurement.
{"formula": "Ag2HgSiTeS3", "space_group": "Cm", "property": "Seebeck coefficient against doping and temperature", "of": {"carriers": "holes"}, "method": {"name": "Boltzmann equation at a constant relaxation time, on r²SCAN's bands with spin–orbit coupling and without rVV10", "program": "The DFT code and BoltzTraP2 26.3.1", "known_error": "In our tests on 18 doped crystals with gaps under 1 eV in r²SCAN, it missed 76 measured coefficients by 24 μV/K in the median, and nine in ten by under 100."}, "notes": ["BoltzTraP2 interpolated the bands from 350 k-points that symmetry leaves distinct, and misses further points near the edges by about 1 meV.", "The undoped values hang on the gap, and the coefficient above all on the assumption that electrons and holes have the same relaxation time. At 300 K they hold only for a perfect crystal, since a real one's defects can outnumber so few carriers. At 300 K the coefficient can be tens of μV/K off, since the sums count no state over 18 kT from the Fermi level.", "Each mass is that of one parabolic band with as many holes and the same conductivity or Seebeck coefficient. Those are of the holes alone, and count the undoped crystal's own among them.", "The values without an axis are for grains of all orientations side by side. In so low a symmetry the axes are the conductivity's principal ones, which are found anew at each doping and temperature.", "While one sign of carrier conducts, the coefficient depends on how the relaxation time changes with energy, and not on its length. The second set of values has scattering in proportion to the density of states, which in doped crystals missed measurements by more, nearly always falling short, and sometimes had the wrong sign.", "The highest power factor is sought among the dopings of 10¹⁷ to 10²¹ per cm³ that give the coefficient the carriers' own sign, and leave the Fermi level within 0.5 eV of the gap.", "Doping only moves the Fermi level in the static crystal's bands, which is crude at 10²¹ per cm³. Phonon drag and polarons are left out, and whether the crystal can be so doped or so heated isn't calculated.", "The remaining notes are on the crystal's structure and ground state.", "r²SCAN+rVV10 puts Cu's and Ag's filled d levels too high, so such a compound's gap is typically 0.6 to 1.1 eV too narrow, and can close."], "caution": "Some of these results are doubtful; see the notes after them.", "structure": {"cell": {"a": 8.231, "b": 7.89, "c": 7.065, "beta": 124.13}, "sites": [["Ag", "4b", 0, 0.2003, 0], ["Hg", "2a", 0.4474, 0, 0.4881], ["Si", "2a", 0.9356, 0, 0.4558], ["Te", "2a", 0.3026, 0, 0.7521], ["S", "2a", 0.8252, 0, 0.6646], ["S", "4b", 0.3562, 0.2822, 0.2413]], "relaxed_in": "r²SCAN+rVV10", "starting_structure": "a calculated one from the Open Quantum Materials Database"}, "values": {"net_doping_per_cm3": [1e+18, 1e+19, 1e+20, 1e+21], "seebeck_coefficient_microvolt_per_K": {"300 K": [553, 357, 174, 51], "600 K": [535, 449, 257, 91], "900 K": [-108, 376, 301, 120]}, "seebeck_coefficient_with_scattering_by_density_of_states_microvolt_per_K": {"300 K": [477, 284, 120, 27], "600 K": [-218, 363, 199, 57], "900 K": [-326, -215, 225, 81]}, "seebeck_coefficient_by_axis_microvolt_per_K": {"best conducting": {"300 K": [556, 359, 177, 55], "600 K": [591, 455, 262, 95], "900 K": [47, 433, 306, 122]}, "second": {"300 K": [546, 350, 166, 36], "600 K": [486, 429, 236, 80], "900 K": [-300, 324, 281, 116]}, "third": {"300 K": [552, 356, 174, 52], "600 K": [363, 452, 263, 84], "900 K": [-160, 206, 303, 110]}}, "conductivity_over_relaxation_time_1e18_per_ohm_m_s": {"300 K": [0.034, 0.34, 3.3, 27], "600 K": [0.034, 0.3, 3.0, 25], "900 K": [0.22, 0.32, 2.7, 23]}, "conductivity_over_relaxation_time_by_axis_1e18_per_ohm_m_s": {"best conducting": {"300 K": [0.066, 0.66, 6.4, 56], "600 K": [0.065, 0.61, 6.0, 53], "900 K": [0.3, 0.61, 5.5, 49]}, "second": {"300 K": [0.023, 0.23, 2.2, 13], "600 K": [0.022, 0.19, 1.8, 12], "900 K": [0.2, 0.18, 1.5, 11]}, "third": {"300 K": [0.013, 0.12, 1.2, 10], "600 K": [0.015, 0.11, 1.1, 9.7], "900 K": [0.15, 0.15, 1.0, 8.7]}}, "undoped_seebeck_coefficient_microvolt_per_K": {"300 K": -521, "600 K": -262, "900 K": -190}, "undoped_seebeck_coefficient_with_scattering_by_density_of_states_microvolt_per_K": {"300 K": -928, "600 K": -469, "900 K": -312}, "undoped_seebeck_coefficient_by_axis_microvolt_per_K": {"best conducting": {"300 K": -230, "600 K": -90, "900 K": -63}, "second": {"300 K": -821, "600 K": -440, "900 K": -330}, "third": {"300 K": -602, "600 K": -317, "900 K": -222}}, "undoped_conductivity_over_relaxation_time_1e18_per_ohm_m_s": {"300 K": 3.7e-05, "600 K": 0.023, "900 K": 0.24}, "undoped_conductivity_over_relaxation_time_by_axis_1e18_per_ohm_m_s": {"best conducting": {"300 K": 4.4e-05, "600 K": 0.028, "900 K": 0.31}, "second": {"300 K": 3.5e-05, "600 K": 0.022, "900 K": 0.24}, "third": {"300 K": 3.1e-05, "600 K": 0.018, "900 K": 0.18}}, "undoped_carriers_of_each_sign_per_cm3": {"300 K": 230000000000000.0, "600 K": 1.6e+17, "900 K": 1.9e+18}, "fermi_level_below_the_valence_band_top_eV": {"300 K": [-0.1, -0.03, 0.04, 0.2], "600 K": [-0.25, -0.14, -0.01, 0.19], "900 K": [-0.37, -0.26, -0.08, 0.16]}, "conductivity_mass_in_electron_masses": {"300 K": [0.83, 0.83, 0.86, 1.1], "600 K": [0.93, 0.93, 0.95, 1.1], "900 K": [1.0, 1.0, 1.1, 1.2]}, "seebeck_mass_in_electron_masses": {"300 K": [1.6, 1.6, 1.6, 1.7], "600 K": [1.7, 1.7, 1.7, 1.6], "900 K": [1.6, 1.6, 1.6, 1.5]}, "highest_power_factor_over_relaxation_time_1e10_W_per_m_K2_s": {"300 K": 10, "600 K": 26, "900 K": 37}, "doping_at_that_power_factor_per_cm3": {"300 K": 2e+20, "600 K": 4e+20, "900 K": 5e+20}, "seebeck_coefficient_at_that_power_factor_microvolt_per_K": {"300 K": 136, "600 K": 152, "900 K": 169}, "gap_of_these_bands_eV": 0.55}, "ground_state": {"method": "r²SCAN+rVV10", "program": "dft", "energy_above_hull_meV_per_atom": 68, "magnetic_order": "none"}, "notes_on_the_results": {"notes": ["The undoped crystal's own electrons and holes change the coefficient by 10 μV/K or more up to 10¹⁸ per cm³ at 600 K and up to 10¹⁹ at 900 K, and the second set's often at heavier doping and lower temperature too. Those values, of which some even have their sign reversed, hang on the gap, and on giving electrons and holes the same relaxation time. r²SCAN usually makes a gap too narrow. HSE06 gives these bands a gap of 1.09 eV.", "The bands have a gap of 0.55 eV, against a gap of 0.55 eV without spin–orbit coupling.", "Within 0.3 eV of their top, the valence bands have maxima at a point near k = (0.75, 0, −0.18) (2 valleys, in one spin–orbit branch) and at a point near k = (0.75, 0, −0.19) (2 valleys, in one spin–orbit branch, 0.02 eV lower). Here k is in the reciprocal axes of the conventional cell. Valleys with a barrier of under 15 meV between them count as one. Where the coupling parts the spins, a valley that is named for a point may lie beside it."]}, "run_times": {"this_property": ["r²SCAN single point, 2 runs (8 atoms): 9 s (60 k-points) and 17 s (200 k-points) on 4 vCPUs (AMD EPYC).", "r²SCAN single point with band energies (8 atoms, 128 k-points, bands at 173 k-points): 13 s on 16 vCPUs (AMD EPYC).", "r²SCAN single point with band energies (8 atoms, 128 k-points, bands at 21 k-points): 12 s on 4 vCPUs (AMD EPYC).", "r²SCAN+SOC single point with band energies, 4 runs (8 atoms, 100 k-points): from 23 s (bands at 63 k-points) to 38 s (bands at 162 k-points) on 16 vCPUs (AMD EPYC), summing to 2.0 min.", "BoltzTraP2, band interpolation and Boltzmann transport (8 atoms, 8 bands, 350 irreducible k-points): 17 s on 4 vCPUs (AMD EPYC).", "BoltzTraP2, band interpolation and search for valleys (8 atoms, 8 bands, 350 irreducible k-points): 11 s on 4 vCPUs (AMD EPYC).", "Together these used 40 vCPU-minutes."]}}